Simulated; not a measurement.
{"formula": "Zr2SnC", "space_group": "P6_3/mmc", "property": "the elastic constants, and the bulk, shear and Young's moduli", "method": {"name": "small strains, starting from the crystal as relaxed in revPBE", "program": "our DFT code", "run_in": "revPBE", "as_run": ["Our DFT code strained the relaxed crystal, in revPBE."], "in_general": "The cell is strained slightly along each independent direction, its atoms are relaxed, and the elastic constants are read from the stresses, in the ground state's own method and magnetic order. The moduli are Hill's means for a dense polycrystal at 0 K. They say how a perfect crystal gives at first, and nothing of when it yields or breaks. Our DFT code, VASP or ABINIT gives the forces and stresses, and our own scripts fit the constants to them. Outside our DFT code they also relax the atoms, and they correct VASP's stress for its cutoff."}, "notes": ["Our DFT code strained the relaxed crystal, in revPBE."], "structure": {"cell": {"a": 3.388, "c": 14.818}, "sites": [["Zr", "4f", "1/3", "2/3", 0.5844], ["Sn", "2c", "1/3", "2/3", 0.25], ["C", "2a", 0, 0, 0]], "relaxed_in": "revPBE", "starting_structure": "a calculated one from the Materials Project"}, "values": {"bulk_modulus_in_GPa": 123, "shear_modulus_in_GPa": 78, "Young's_modulus_in_GPa": 194}, "notes_on_the_results": {"notes": ["Elastic constants in GPa (atoms relaxed under strains of about 2%, x along a and y in the plane of a and b): C₁₁ = 220, C₁₂ = 60.4, C₁₃ = 83.2, C₃₃ = 219, C₄₄ = 85.2.", "A polycrystal, by Hill's mean: bulk modulus 123 GPa, shear modulus 78.4 GPa, Young's modulus 194 GPa, Poisson's ratio 0.24."]}, "run_times": {"this_calculation": ["Our DFT code, revPBE relaxation in a fixed cell for the elastic constants, 4 runs (8 atoms, 2,000 k-points): from 16 s (4 steps) to 75 s (5 steps) on 16 vCPUs (Intel Xeon), summing to 3.0 min."]}}